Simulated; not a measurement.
{"material": "amorphous Sb₁₈Ga₈Te₇₄", "family": "selector and phase-change alloys", "design": {"base": "Te", "second": "Sb", "second_percent": 18, "third": "Ga", "third_percent": 8, "fourth": null, "fourth_percent": 0}, "nominal_atomic_percent": {"Ga": 8.0, "Sb": 18.0, "Te": 74.0}, "method": "One cell of this glass, which learned potentials quenched from the melt and DFT then relaxed. One cell's values scatter about the glass's. The melts were cooled under a load, which was chosen to bring six trial glasses near their measured densities. So fast a quench leaves more disorder than a real glass has, and the composition may really crystallise or unmix. VASP then calculated the cells in r²SCAN+rVV10 at one k-point, without spin. A cell counts as relaxed if no force is over 0.15 eV/Å. A learned potential proposes how the ions follow a strain or a field, and directions in which it slides are pinned. That can leave one cell's modulus a fifth too high. The moduli are Voigt's averages, an upper bound. Neighbours are counted within 0.4 Å of the sum of their covalent radii but not across four-membered rings, and their means are over the atoms. The mean bond length averages each kind of bond's median. The formation energy is from the elements' crystals and molecules, whose runs had their own cutoff and k-meshes, with no correction. The electrons' responses are plain r²SCAN's. The spectrum is of independent electrons on a finer mesh, with the empty bands raised by HSE06's shift. Tauc's line is fitted where α is 100,000 to 400,000 per cm. The index is at 1550 nm, from that spectrum alone. The index leaves out the defects' absorption, below the Tauc gap or under 0.25 eV in r²SCAN. A nearly gapless cell's index can be a fifth from the others'.", "check_against_measurements": {"summary": "Against measurements on chalcogenide films and glasses, this method's mean error, and its root-mean-square error in a change, were: density 3% low and 4% (32 cases, and 1 with no value); Young's modulus 14% low and 20% (32 cases); index 7% high and 11% (18 cases); dielectric constant κ 4% high and 24% (8 cases, and 2 with no value); Tauc gap 22% low and 29% (27 cases). Over amorphous materials of all sorts, they were 1% high and 2% for 50 bond lengths, and 1% high and 13% for 53 coordination numbers. Between like materials the Tauc gap did no better than predicting no change. There were too few cases to judge dielectric constant κ. No formation energy or thermal conductivity was compared.", "properties": {"density": {"bar": "met", "least_change_taken_as_resolved": "10%"}, "Young's modulus": {"bar": "missed, with an error in a change of 20%, against a bar of 13% and 44% for predicting no change", "least_change_taken_as_resolved": "22%"}, "refractive index": {"bar": "missed, with an error in a change of 11%, against a bar of 3.5% and 22% for predicting no change", "least_change_taken_as_resolved": "13%"}, "mean bond length": {"bar": "missed, with an error in a change of 2.7% among films, against a bar of 2% and 22% for predicting no change", "least_change_taken_as_resolved": "4%"}, "mean coordination number": {"bar": "missed, with an error in a change of 13% (15% among films), against a bar of 10% and 69% for predicting no change", "least_change_taken_as_resolved": "17%"}}, "failed": {"Tauc gap, between like materials": "an error in a change of 29%, against a bar of 9% and 24% for predicting no change"}}, "atoms_in_the_cell": {"Ga": 8, "Sb": 18, "Te": 74}, "density_g_per_cm3": 5.758, "youngs_modulus_gpa": 23.643, "mean_coordination": 2.56, "mean_bond_length_angstrom": 2.822, "formation_energy_ev_per_atom": -0.021, "bulk_modulus_gpa": 19.062, "shear_modulus_gpa": 9.141, "failures": [], "structure_from_the_learned_potential": {"cubic_cell_side_angstrom": 15.008, "positions_angstrom": {"Ga": [[0.005, 13.962, 3.859], [0.779, 4.38, 12.124], [4.57, 6.017, 13.119], [5.749, 14.764, 12.299], [3.347, 0.208, 0.648], [9.02, 9.008, 6.988], [5.168, 3.473, 1.681], [5.835, 5.955, 9.568]], "Sb": [[2.871, 12.517, 6.568], [11.192, 10.127, 0.003], [9.095, 13.068, 7.768], [14.553, 2.343, 4.703], [6.325, 0.789, 5.455], [2.524, 11.67, 2.393], [1.487, 0.733, 11.7], [11.654, 4.425, 8.04], [10.065, 5.965, 14.009], [12.783, 2.667, 12.081], [10.624, 12.83, 11.366], [14.463, 11.34, 12.36], [6.451, 10.745, 4.908], [12.378, 6.905, 2.194], [5.079, 7.327, 6.169], [0.022, 5.648, 6.113], [7.977, 3.479, 12.752], [0.76, 8.375, 14.537]], "Te": [[6.794, 7.731, 3.842], [0.292, 2.308, 13.774], [2.859, 2.396, 2.039], [4.275, 1.5, 13.566], [2.497, 12.203, 13.215], [8.793, 9.05, 13.724], [0.809, 5.116, 2.558], [13.469, 5.322, 11.384], [7.411, 7.692, 10.631], [12.483, 7.593, 14.356], [11.766, 13.148, 8.799], [9.457, 5.799, 1.701], [8.128, 0.796, 11.78], [11.776, 10.303, 11.826], [14.874, 7.591, 8.198], [7.108, 9.72, 0.754], [8.246, 11.725, 10.059], [6.525, 3.855, 3.905], [2.465, 1.829, 5.611], [11.902, 3.696, 4.015], [2.118, 3.075, 10.301], [14.088, 0.06, 10.254], [3.669, 5.281, 4.653], [10.164, 2.923, 6.112], [4.018, 7.497, 1.873], [3.634, 9.983, 4.786], [1.23, 13.667, 0.316], [13.812, 14.923, 6.027], [5.774, 5.823, 0.508], [11.072, 9.332, 2.82], [0.56, 8.774, 11.754], [9.289, 4.715, 10.483], [5.37, 2.749, 7.972], [12.321, 6.259, 5.338], [14.478, 0.845, 2.178], [0.176, 7.804, 2.943], [4.595, 11.296, 10.749], [10.735, 2.375, 9.854], [14.244, 3.409, 7.711], [2.097, 0.174, 7.807], [12.699, 8.975, 7.214], [8.958, 6.937, 5.402], [0.675, 12.447, 9.574], [6.897, 5.159, 7.263], [11.48, 14.574, 0.65], [11.602, 13.009, 2.913], [4.595, 14.011, 10.083], [6.72, 1.902, 0.299], [5.145, 13.368, 1.393], [2.628, 10.421, 8.996], [2.851, 4.436, 7.235], [5.997, 13.149, 6.569], [6.534, 9.645, 7.562], [10.584, 8.154, 8.875], [0.103, 11.574, 6.591], [13.044, 14.345, 12.798], [8.808, 11.688, 1.752], [8.913, 13.559, 14.574], [3.422, 6.821, 8.919], [8.256, 15.007, 3.497], [2.763, 13.999, 4.046], [11.001, 3.19, 14.253], [5.384, 4.131, 11.474], [10.956, 0.011, 4.799], [14.233, 10.814, 0.239], [6.061, 12.625, 13.855], [7.796, 1.26, 7.834], [9.842, 11.146, 5.754], [3.315, 9.768, 14.717], [13.686, 4.243, 1.014], [8.755, 2.72, 2.433], [5.292, 8.434, 12.39], [14.871, 11.311, 3.7], [2.151, 5.679, 13.919]]}}, "structure_relaxed_by_dft": {"cubic_cell_side_angstrom": 15.206, "positions_angstrom": {"Ga": [[15.167, 13.931, 3.864], [0.859, 4.172, 12.12], [4.583, 6.19, 13.199], [5.877, 15.093, 12.616], [3.491, 0.28, 0.705], [9.23, 9.182, 7.232], [5.206, 3.609, 1.728], [5.984, 6.143, 9.735]], "Sb": [[2.93, 12.674, 6.535], [11.366, 10.104, 15.047], [9.289, 13.44, 7.933], [14.708, 2.095, 4.802], [6.364, 0.68, 5.412], [2.774, 11.89, 2.416], [2.072, 0.308, 12.014], [11.728, 4.376, 8.1], [9.977, 5.96, 14.188], [12.877, 2.534, 12.233], [10.775, 13.218, 11.7], [14.648, 11.486, 12.448], [6.609, 10.973, 5.14], [12.608, 6.913, 2.064], [5.208, 7.46, 6.266], [15.147, 5.657, 6.292], [8.076, 3.614, 12.901], [0.53, 8.35, 14.521]], "Te": [[6.96, 7.981, 4.016], [0.18, 2.431, 14.083], [2.949, 2.387, 2.15], [4.401, 1.641, 13.857], [2.356, 12.526, 13.289], [8.861, 8.935, 13.916], [0.803, 5.012, 2.498], [13.714, 5.081, 11.338], [7.478, 7.919, 10.859], [12.533, 7.504, 14.357], [11.778, 14.167, 9.182], [9.415, 5.9, 1.727], [8.15, 0.929, 11.852], [11.962, 10.62, 11.745], [14.987, 7.493, 8.459], [7.222, 9.819, 0.729], [8.372, 12.232, 10.285], [6.513, 3.991, 3.99], [2.319, 1.906, 5.831], [12.019, 4.0, 4.146], [2.239, 2.78, 10.364], [14.707, 15.18, 10.765], [3.732, 5.31, 4.845], [10.138, 3.1, 6.046], [4.051, 7.82, 1.845], [3.853, 10.114, 4.843], [1.388, 13.853, 0.425], [14.06, 14.815, 6.06], [5.705, 5.986, 0.448], [11.28, 9.312, 2.625], [0.618, 8.958, 11.765], [9.49, 4.878, 10.702], [5.436, 2.852, 8.051], [12.506, 6.488, 5.375], [14.68, 0.573, 2.143], [0.151, 7.726, 2.586], [4.485, 11.695, 10.871], [10.733, 2.426, 9.947], [14.308, 3.279, 7.668], [2.019, 0.026, 7.837], [12.949, 9.149, 7.623], [9.13, 7.146, 5.551], [0.605, 12.528, 9.576], [6.987, 5.274, 7.436], [11.703, 14.554, 0.757], [11.675, 13.104, 3.12], [4.365, 14.49, 10.381], [6.907, 2.124, 0.397], [5.337, 13.679, 1.432], [2.686, 10.666, 9.065], [2.868, 4.638, 7.575], [5.978, 13.383, 6.829], [6.71, 9.788, 7.755], [10.751, 8.078, 9.038], [0.17, 11.445, 6.493], [13.443, 14.365, 13.158], [8.913, 11.766, 1.712], [9.067, 13.718, 14.875], [3.537, 6.951, 9.124], [8.406, 0.047, 3.522], [2.744, 14.219, 4.077], [11.04, 3.126, 14.34], [5.49, 4.301, 11.606], [11.003, 0.03, 4.811], [14.39, 10.897, 0.064], [6.031, 12.87, 14.052], [7.837, 1.375, 7.729], [10.194, 11.343, 6.125], [3.131, 9.556, 15.061], [13.992, 4.088, 0.73], [8.869, 3.076, 2.438], [5.284, 8.639, 12.471], [0.021, 11.293, 3.635], [2.116, 5.756, 13.801]]}}, "run_times": ["melt and quench on a learned NEP in LAMMPS, and an anneal on PET-MAD-S 1.6, 6 runs (100 atoms): 791 to 1,345 s each on 4 vCPUs (AMD EPYC).", "r²SCAN+rVV10 relaxation in VASP, 6 runs (100 atoms): 1,135 to 2,345 s each on 16 vCPUs (AMD EPYC, Intel Xeon).", "r²SCAN response to a field in VASP, with no result, 2 runs: 117 to 163 s each on 16 vCPUs (AMD EPYC).", "r²SCAN+rVV10 elastic constants in VASP, 6 runs (100 atoms): 860 to 2,281 s each on 16 vCPUs (AMD EPYC, Intel Xeon).", "HSE06 levels in VASP, 4 runs (100 atoms): 221 to 325 s each on 16 vCPUs (AMD EPYC, Intel Xeon).", "r²SCAN optical spectrum in VASP, 4 runs (100 atoms): 373 to 662 s each on 16 vCPUs (AMD EPYC, Intel Xeon).", "r²SCAN response to a field in VASP, 2 runs (100 atoms): 7,244 to 9,372 s each on 16 vCPUs (AMD EPYC).", "r²SCAN+rVV10 force constants in VASP (100 atoms): 733 s on 16 vCPUs (AMD EPYC)."]}